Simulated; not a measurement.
{"formula": "KPt2S3", "space_group": "R-3m", "property": "point defect", "of": {"defect": "F on S's site"}, "method": {"name": "r²SCAN supercell at one k-point, searched from several starting structures in PBEsol, corrected for its size, and set against HSE06's band edges", "program": "VASP 6.6.1, with our DFT code for the band edges and the permittivity, and pydefect 0.10.1 for the correction"}, "notes": ["Charges from +1 to −1 were calculated, in a supercell of 48 atoms whose images lie 10.4 Å apart. There, at one mean-value k-point, away from Γ, VASP relaxed nine defect structures with PBEsol, and then, with r²SCAN, the best at each charge that the defect held. A relaxation stops, often at its first step in the second functional, once it is predicted to gain under 4 meV more in the first or 8 meV in the second, and that gain is counted. One that runs out of steps may have up to 50 meV left. The size correction (after Kumagai and Oba) uses a static permittivity of 5.4 to 13.2 by axis.", "F₂ is taken as no richer than at 1000 K and 1 bar, and all else is at 0 K.", "Only the nearest neighbours are listed, so longer bonds may be left out.", "The remaining notes are on the crystal's structure and ground state.", "The gap in r²SCAN is typically 20 to 30% too narrow, by our tests."], "structure": {"cell": {"a": 7.087, "c": 19.208}, "sites": [["K", "6c", 0, 0, 0.194], ["Pt", "3a", 0, 0, 0], ["Pt", "9e", 0.5, 0, 0], ["S", "18h", 0.1704, 0.8296, 0.0613]], "relaxed_in": "r²SCAN", "starting_structure": "a measured one from the Crystallography Open Database"}, "values": {"host_band_gap_eV": 2.12, "stable_charges": [1, 0, -1], "transition_levels": [{"charges": "+1/0", "above_valence_band_eV": 1.01, "below_conduction_band_eV": 1.1}, {"charges": "0/-1", "above_valence_band_eV": 1.64, "below_conduction_band_eV": 0.48}], "formation_energy_with_fermi_level_at_valence_band_top_eV": {"+1": 1.51, "0": 2.52, "-1": 4.16}, "formation_energy_with_fermi_level_in_mid_gap_eV": 2.52, "growth_for_these_energies": {"favours_the_defect": "most", "chemical_potentials_from_elements_at_0_K_eV": {"F": -3.43, "S": -0.26}, "in_equilibrium_with": ["solid KF from the Materials Project", "solid PtS from the Materials Project"]}, "unpaired_electrons": {"+1": 0, "0": 1, "-1": 0}, "capture_of_a_carrier": {"charge_before": 1, "captures": "electron", "zero_phonon_line_eV": 1.1, "relaxation_energy_eV": 0.48, "mean_phonon_energy_meV": 24, "huang_rhys_factor": 20.3, "classical_barrier_to_nonradiative_capture_eV": 0.2, "emission_peak_if_radiative_eV": 0.62, "emission_width_at_300_K_eV": 0.38}}, "ground_state": {"method": "r²SCAN", "program": "our DFT code", "energy_above_hull_meV_per_atom": 0, "magnetic_order": "none"}, "notes_on_the_results": {"notes": ["Aligned by the mean electrostatic potential, HSE06's valence-band top lies 0.47 eV below r²SCAN's, and its conduction-band bottom 0.25 eV above r²SCAN's, whose gap is 1.40 eV with the supercell's settings. These values leave out spin–orbit coupling, which narrows the ground state's gap by 0.10 eV. Unless it is said below, a deep level stays put while those edges move, so its depth changes by that edge's shift.", "At a charge of +1, it has 3 Pt at 2.24 to 2.37 Å, where S had 3 Pt at 2.34 to 2.40 Å. At a charge of 0, with one unpaired electron and 76% of the atoms' spin on one Pt and one S, it has 2 Pt at 2.17 Å, where S had 3 Pt at 2.34 to 2.40 Å (of which 1 Pt is now 2.84 Å away), and lies 0.4 Å off the site. At a charge of −1, it has 2 Pt at 2.18 Å, where S had 3 Pt at 2.34 to 2.40 Å (of which 1 Pt is now 2.99 Å away), and lies 0.6 Å off the site, and one K atom has moved 0.8 Å towards the defect's site.", "At a charge of +1 the defect can capture an electron from the conduction-band bottom, which frees 1.10 eV. The atoms then move, by 4.6 amu^½ Å in mass-weighted distance, and give 0.48 eV to phonons, so the emission peaks at 0.62 eV. Of that relaxation, 0.07 eV is the correction for the cell's size, mostly for the ions' polarisation beyond it. The motion and its forces are only those within the cell. By the forces that set off that motion, the phonons' mean energy is 24 meV, and so the Huang–Rhys factor is 20. That makes the band 0.25 eV wide at half its height in the cold, and 0.38 eV at 300 K. The two states' parabolas cross 0.20 eV up, which is the classical barrier to capture without light. Any error in HSE06's gap passes into these energies. Stiff modes rule the phonons' mean energy, so the Huang–Rhys factor is a lower bound. In our tests in GaN, this method's emission peaks were 0.15 to 0.9 eV too low."], "on_the_method": {"known_error": "Twenty donors' levels were 0.15 eV from measured ones on average, but the seven deeper than 0.1 eV were 0.4 off and the worst 1.4; formation energies were 0.5 eV off for Schottky and Frenkel pairs, nearly all in halides, and a like calculation of neutral oxygen vacancies was 0.8 eV off."}}, "run_times": {"this_property": ["Our DFT code, r²SCAN single point (12 atoms, 50 k-points): 4 s on 4 vCPUs (Intel Xeon 6975P-C).", "Our DFT code, HSE06 single point (12 atoms, 4×4×4 k-mesh): 22 s on 16 vCPUs (AMD EPYC).", "Our DFT code, r²SCAN single point with band energies (12 atoms, 4×4×4 k-mesh, bands at 4 k-points): 9 s on 4 vCPUs (Intel Xeon).", "Our DFT code, r²SCAN DFPT Γ-point phonons, permittivity and Born charges with their ground state (12 atoms, 108 k-points, further k-points of its own for the field's response): 56 s on 16 vCPUs (AMD EPYC).", "pydefect, finite-size charge corrections, 9 runs: 1 to 3 s each on 4 vCPUs (AMD EPYC), summing to 15 s.", "Its runs, timed or not, include those on the perfect crystal, and any on an element, but not those behind its hull of competing phases."]}}